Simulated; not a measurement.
{"formula": "Mg4HgS5", "space_group": "R3m", "property": "self-trapping of a carrier as a small polaron", "of": {"carrier": "hole"}, "method": {"name": "r²SCAN supercell at one k-point, searched from several distortions in PBEsol, with the carrier's self-interaction avoided by taking its energy from an orbital of the distorted, neutral cell and its forces from a run with a twentieth of it", "program": "VASP 6.6.1, with our DFT code for the permittivities", "known_error": "In 34 cases in oxides and halides, of which only three were free holes, it agreed with measurement on whether a carrier traps itself."}, "notes": ["Only a few of the crystal's bonds and sites were distorted, so a trap elsewhere isn't ruled out.", "The values leave out spin–orbit coupling.", "The remaining notes are on the crystal's structure and ground state.", "The gap in r²SCAN is typically 20 to 30% too narrow, by our tests."], "structure": {"cell": {"a": 4.044, "c": 49.432}, "sites": [["Mg", "3a", 0, 0, 0], ["Mg", "3a", 0, 0, 0.1969], ["Mg", "3a", 0, 0, 0.3988], ["Mg", "3a", 0, 0, 0.7978], ["Hg", "3a", 0, 0, 0.597], ["S", "3a", 0, 0, 0.1472], ["S", "3a", 0, 0, 0.3492], ["S", "3a", 0, 0, 0.5454], ["S", "3a", 0, 0, 0.7482], ["S", "3a", 0, 0, 0.9505]], "relaxed_in": "r²SCAN", "starting_structure": "a calculated one from the Alexandria database"}, "values": {"trapping_energy_eV": 0.0}, "ground_state": {"method": "r²SCAN", "program": "our DFT code", "energy_above_hull_meV_per_atom": 38, "magnetic_order": "none"}, "notes_on_the_results": {"notes": ["The supercell has 70 atoms, and its images lie 10.7 Å apart. In that cell, at one mean-value k-point, away from Γ, VASP relaxed six starting distortions with PBEsol, and then with r²SCAN the lowest that stayed localised and the likeliest that didn't. In r²SCAN, at that k-point, the undistorted cell's highest filled orbital is 72% on S and 28% on Hg, counting only what lies within spheres about the atoms.", "No self-trapped hole was found. PBEsol kept the hole on and around one S (one with 3 Hg and 1 Mg neighbours), but in r²SCAN it spread too far to count as localised. So the trapping energy is given as 0. A large polaron, wider than the cell, isn't ruled out.", "A starting distortion around a single atom was calculated for S and Hg, and for no other element. A lower state may have been missed, since the starting structures covered three of the five sites of S. The valence-band top is mixed with Hg's 5d levels, which r²SCAN puts too high. That favours a free hole, so a hole that would trap itself may have been missed."]}, "run_times": {"this_property": ["Our DFT code, r²SCAN single point (10 atoms, 49 k-points): 8 s on 4 vCPUs (AMD EPYC).", "Our DFT code, r²SCAN DFPT Γ-point phonons, permittivity and Born charges with their ground state (10 atoms, 100 k-points, further k-points of its own for the field's response): 55 s on 16 vCPUs (AMD EPYC).", "pydefect, finite-size charge corrections, 4 runs: 2 to 3 s each on 4 vCPUs (Intel Xeon), summing to 10 s."]}}